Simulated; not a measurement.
{"formula": "Cu5AuGe", "space_group": "Cmmm", "property": "relaxed structure and formation energy", "method": {"name": "r²SCAN", "program": "dft", "known_error": "On alloys and other crystals with few anions or none in our tests, it missed measured formation enthalpies by 0.05 eV per atom and volumes by 1.5% on average. Its competing phases and elements may have used any of our builds. Put on one zero, their energies agreed within 0.13 meV per atom in nine of ten, but about one magnetic run in fifty ended in another state."}, "notes": ["A learned potential took the relaxation's first steps, and DFT finished it. No distortion of lower symmetry was looked for, except any that an order of spins or orbitals brings, so the crystal may be unstable against one.", "The values with spin–orbit coupling rest on a further run, with no atom moved. All the others leave it out.", "The hull is built from a list of measured and predicted phases of these elements, in the same method. Most of those were relaxed by a learned potential and then loosely by DFT, which in a few left the potential's cell as it was.", "In our tests the cohesive energies of 22 transition metals missed by 0.4 eV per atom on average, and a compound carries its elements' errors in proportion.", "The states at the Fermi level are averaged over about 0.1 eV.", "A label such as Cu1 counts that element's sites, in the structure's order.", "The formation energy is relative to fcc Cu, fcc Au and diamond Ge.", "Our list of phases has no other structure of this formula, so none was compared."], "structure": {"cell": {"a": 5.046, "b": 7.401, "c": 5.238}, "sites": [["Cu", "2a", 0, 0, 0], ["Cu", "8m", 0.25, 0.25, 0.2451], ["Au", "2d", 0, 0, 0.5], ["Ge", "2b", 0.5, 0, 0]], "relaxed_in": "r²SCAN", "before_relaxation": {"source": "a calculated one from the Alexandria database", "space_group": "Cmmm", "cell": {"a": 5.089, "b": 7.515, "c": 5.318}, "sites": [["Cu", "2a", 0, 0, 0], ["Cu", "8m", 0.25, 0.25, 0.2456], ["Au", "2d", 0, 0, 0.5], ["Ge", "2b", 0.5, 0, 0]]}}, "values": {"formation_energy_eV_per_atom": 0.079, "energy_above_hull_meV_per_atom": 103, "cohesive_energy_eV_per_atom": 3.75, "band_gap_eV": 0.0, "states_at_fermi_level_per_eV_per_atom": 0.36, "unenhanced_sommerfeld_coefficient_mJ_per_K2_per_mol_of_atoms": 0.85, "density_g_per_cm3": 9.97, "volume_Å3_per_atom": 13.97, "magnetic_order": "none", "formation_energy_with_spin_orbit_eV_per_atom": 0.074, "band_gap_with_spin_orbit_eV": 0.0, "states_at_fermi_level_with_spin_orbit_per_eV_per_atom": 0.37, "dimensions_of_bonding": 3, "is_polar": false, "nearest_neighbours_Å": {"Cu–Cu": 2.52, "Cu–Ge": 2.52, "Cu–Au": 2.61}, "neighbours": {"Cu1": "2 Ge at 2.52 Å, 8 Cu at 2.58 Å and 2 Au at 2.62 Å [cuboctahedron]", "Cu2": "6 Cu at 2.52 to 2.67 Å, 2 Ge at 2.58 Å and 2 Au at 2.61 Å", "Au": "10 Cu (8 at 2.61 and 2 at 2.62 Å)", "Ge": "10 Cu (2 at 2.52 and 8 at 2.58 Å)"}, "shortest_distances_of_other_pairs_Å": {"Au–Ge": 3.64}, "lowest_mixture_of_other_formulas": [{"formula": "Cu3Au", "space_group": "Pm-3m", "share_of_atoms": 0.571, "formation_energy_eV_per_atom": -0.041, "structure_is_from": "the Materials Project"}, {"formula": "Cu", "share_of_atoms": 0.286}, {"formula": "Ge", "share_of_atoms": 0.143}], "energy_above_that_mixture_meV_per_atom": 103}, "notes_on_the_results": {"notes": ["No lower state came from starting with parallel spins."]}, "run_times": {"relaxation_and_ground_state": ["The learned potential PET-MAD, first guess at the structure, which DFT may not use (7 atoms): 12 s on 4 vCPUs (AMD EPYC).", "r²SCAN single point, 5 runs (7 atoms): from 9 s (360 k-points, light settings) to 30 s (1,024 k-points) on 4 vCPUs, summing to 81 s.", "r²SCAN relaxation (7 atoms, 384 k-points, 5 steps): 13 s on 4 vCPUs (AMD EPYC).", "r²SCAN relaxation (7 atoms, 1,024 k-points, 5 steps): 14 s on 16 vCPUs (AMD EPYC).", "r²SCAN single point with band energies (7 atoms, 480 k-points, bands at 361 k-points): 13 s on 16 vCPUs (Intel Xeon).", "r²SCAN single point with density of states (7 atoms, 216 k-points, 1,728-point k-mesh for the density of states): 14 s on 4 vCPUs (AMD EPYC).", "r²SCAN+SOC single point with density of states (7 atoms, 216 k-points, 1,728-point k-mesh for the density of states): 24 s on 16 vCPUs (Intel Xeon).", "Together these used 22 vCPU-minutes."]}}